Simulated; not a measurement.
{"series": "Single impacts of H on GaN(0001), with three Cl for every four top Ga atoms, along the normal, aimed at point 1 of an evenly scattered sequence", "what_changes": "the impact's energy", "about": "These values are gathered from the members' own records, and the series may have further members that aren't given here. A pair of members is compared in the methods that have both. The methods disagree on it if two put it in opposite orders, each by more than any stated margin, and it's otherwise too close to tell if one is within that margin. Signs are counted likewise. A percentage is null where the mean size is within the margin. Agreement between methods doesn't show that they're right.", "quantities": [{"quantity": "the share of its energy that the projectile takes away, in %", "methods_and_checks": ["Each value is from one trajectory of a neutral atom into a slab at rest, by Born–Oppenheimer dynamics in VASP in the functional that is named. It hasn't been checked against measurements. The periodic cells are small, which can change what leaves and the damage. Such cells were tested against much larger ones with Ar, on a learned potential. Where either cell lost an atom off its top, both lost as many in about 70%. The counts of broken bonds differed by 28% of their mean. Bonds are judged by distance."], "members": [{"member": "5 eV", "note": "Nothing else leaves within 98 fs. No bond is left broken or new. Its own record lists a doubt."}, {"member": "25 eV", "note": "In r²SCAN: The H is reflected, and keeps 23.66 eV (94.6% of its energy). Nothing else leaves within 78 fs. No bond is left broken or new. Its own record lists a doubt.", "r²SCAN": 94.6}]}, {"quantity": "the projectile's greatest depth beneath the host's highest atom, in Å", "methods_and_checks": ["Each value is from one trajectory of a neutral atom into a slab at rest, by Born–Oppenheimer dynamics in VASP in the functional that is named. It hasn't been checked against measurements."], "members": [{"member": "5 eV", "note": "Its own record lists a doubt.", "r²SCAN": -0.92}, {"member": "25 eV", "note": "Its own record lists a doubt.", "r²SCAN": -0.62}]}, {"quantity": "the greatest kinetic energy of any of the slab's atoms, in eV", "methods_and_checks": ["Each value is from one trajectory of a neutral atom into a slab at rest, by Born–Oppenheimer dynamics in VASP in the functional that is named. It hasn't been checked against measurements."], "members": [{"member": "5 eV", "note": "Its own record lists a doubt.", "r²SCAN": 0.23}, {"member": "25 eV", "note": "Its own record lists a doubt.", "r²SCAN": 1.21}]}, {"quantity": "the potential energy at the step with the greatest force on the projectile, in eV", "methods_and_checks": ["Single points in VASP on structures from one r²SCAN trajectory for each member, counted from the slab at rest and the projectile far away. All the methods share those structures, and what an impact leaves is partly chance, so their agreement doesn't make a jump between members a trend. No such energy has been checked against a measurement."], "members": [{"member": "5 eV", "note": "Its own record lists a doubt.", "r²SCAN": 3.86, "r²SCAN+rVV10": 3.82, "PBEsol": 3.62, "RPBE": 4.08}, {"member": "25 eV", "note": "Its own record lists a doubt.", "r²SCAN": 22.05, "r²SCAN+rVV10": 22.01, "PBEsol": 21.75, "RPBE": 22.28, "HSE06": 22.32}], "agreement": {"margin": 0.2, "all methods": {"on_each_member's_sign": {"agree": 2, "disagree": 0}, "on_each_pair's_order": {"agree": 1, "disagree": 0}}, "r²SCAN+rVV10 against r²SCAN": {"on_each_member's_sign": {"agree": 2, "disagree": 0}, "on_each_pair's_order": {"agree": 1, "disagree": 0}, "mean_difference": -0.04, "mean_absolute_difference_as_percent_of_the_mean_size": 0.3, "mean_absolute_difference_in_changes_between_members_as_percent_of_their_mean_size": 0.0}, "PBEsol against r²SCAN": {"on_each_member's_sign": {"agree": 2, "disagree": 0}, "on_each_pair's_order": {"agree": 1, "disagree": 0}, "mean_difference": -0.27, "mean_absolute_difference_as_percent_of_the_mean_size": 2.1, "mean_absolute_difference_in_changes_between_members_as_percent_of_their_mean_size": 0.3}, "RPBE against r²SCAN": {"on_each_member's_sign": {"agree": 2, "disagree": 0}, "on_each_pair's_order": {"agree": 1, "disagree": 0}, "mean_difference": 0.225, "mean_absolute_difference_as_percent_of_the_mean_size": 1.7, "mean_absolute_difference_in_changes_between_members_as_percent_of_their_mean_size": 0.1}}}]}